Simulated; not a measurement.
{"material": "amorphous Si₃₉Al₃₃Sr₂₈ oxide", "family": "silicate glasses and oxynitrides", "design": {"base": "Si", "second": "Sr", "second_percent": 28, "third": "Al", "third_percent": 33, "fourth": null, "fourth_percent": 0, "nitrogen": 0}, "nominal_atomic_percent": {"Al": 12.92, "O": 60.86, "Si": 15.26, "Sr": 10.96}, "method": "One cell of this glass, which learned potentials quenched from the melt and DFT then relaxed. One cell's values scatter about the glass's. Springs kept the hot anions from pairing. So fast a quench leaves more disorder than a real glass has, and the composition may really crystallise or unmix. VASP then calculated the cells in r²SCAN+rVV10 at one k-point, without spin. A cell counts as relaxed if no force is over 0.15 eV/Å. A learned potential proposes how the ions follow a strain or a field, and directions in which it slides are pinned. That can leave one cell's modulus a fifth too high. The moduli are Voigt's averages, an upper bound. Neighbours are counted within 1.32 times the cation's usual distance to its three nearest anions, and their means are over the cations. The mean bond length averages each kind of bond's median. The formation energy is from the elements' crystals and molecules, whose runs had their own cutoff and k-meshes, with no correction. The electrons' responses are plain r²SCAN's. The spectrum is of independent electrons on a finer mesh, with the empty bands raised by HSE06's shift. Tauc's line is fitted where α is 30,000 to 200,000 per cm, and no gap is given where it ends well below the cells' lowest transitions. The index is at 633 nm, from ε∞ in a finite field, with that spectrum's dispersion.", "check_against_measurements": {"summary": "Against measurements on dense films and bulk glasses of oxides and oxynitrides, this method's mean error, and its root-mean-square error in a change, were: density 1% low and 5% (45 cases); Young's modulus 18% low and 21% (29 cases); index 1% high and 3% (34 cases); dielectric constant κ 3% low and 37% (76 cases); Tauc gap 13% low and 23% (31 cases, and 1 with no value). Over amorphous materials of all sorts, they were 1% high and 2% for 50 bond lengths, and 1% high and 13% for 53 coordination numbers. No formation energy or thermal conductivity was compared.", "properties": {"density": {"bar": "met", "least_change_taken_as_resolved": "12%"}, "Young's modulus": {"bar": "missed, with an error in a change of 21% (23% among films), against a bar of 11% and 64% for predicting no change", "least_change_taken_as_resolved": "26%"}, "refractive index": {"bar": "missed, with an error in a change of 4.1% among films, against a bar of 3.5% and 19% for predicting no change", "least_change_taken_as_resolved": "7%"}, "dielectric constant κ": {"bar": "missed, with an error in a change of 37% (45% among films), against a bar of 15% and 90% for predicting no change", "least_change_taken_as_resolved": "45%"}, "Tauc gap": {"bar": "missed, with an error in a change of 23%, against a bar of 9% and 39% for predicting no change", "least_change_taken_as_resolved": "26%"}, "mean bond length": {"bar": "missed, with an error in a change of 2.7% among films, against a bar of 2% and 22% for predicting no change", "least_change_taken_as_resolved": "4%"}, "mean coordination number": {"bar": "missed, with an error in a change of 13% (15% among films), against a bar of 10% and 69% for predicting no change", "least_change_taken_as_resolved": "17%"}}}, "atoms_in_the_cell": {"Al": 12, "O": 59, "Si": 15, "Sr": 11}, "density_g_per_cm3": 3.14, "youngs_modulus_gpa": 71.801, "mean_coordination": 4.763, "mean_bond_length_angstrom": 2.049, "formation_energy_ev_per_atom": -3.193, "static_dielectric_constant": 7.91, "refractive_index": 1.592, "tauc_gap_ev": 5.979, "bulk_modulus_gpa": 64.175, "shear_modulus_gpa": 27.331, "electronic_dielectric_constant": 2.498, "hse06_gap_between_levels_at_gamma_ev": 5.374, "failures": [], "structure_from_the_learned_potential": {"cubic_cell_side_angstrom": 11.199, "positions_angstrom": {"Al": [[10.334, 10.249, 0.221], [2.119, 6.31, 10.293], [2.472, 3.686, 3.797], [10.796, 8.258, 9.27], [5.893, 2.0, 2.878], [7.4, 10.612, 1.364], [3.543, 8.523, 0.759], [7.255, 3.172, 7.203], [4.928, 10.49, 10.587], [9.193, 3.303, 5.355], [8.608, 1.713, 1.246], [4.97, 7.762, 6.031]], "O": [[7.231, 5.048, 11.047], [1.726, 4.619, 10.566], [5.87, 8.375, 4.614], [8.297, 7.141, 0.83], [3.328, 2.902, 5.142], [5.567, 6.757, 9.572], [3.377, 7.498, 5.482], [2.017, 8.781, 1.543], [10.097, 9.052, 6.026], [5.957, 6.324, 6.473], [4.163, 8.908, 10.2], [9.686, 9.175, 10.218], [5.583, 3.115, 6.65], [0.222, 4.188, 6.847], [7.997, 3.104, 4.077], [7.84, 2.538, 11.148], [3.852, 10.481, 0.834], [4.799, 8.519, 7.654], [2.515, 0.048, 3.086], [10.568, 9.255, 1.655], [1.247, 11.128, 5.487], [9.985, 2.405, 2.079], [8.531, 4.977, 2.196], [3.084, 6.776, 8.824], [4.401, 1.539, 1.979], [11.169, 0.318, 3.174], [8.551, 2.188, 6.645], [3.157, 4.538, 2.459], [3.157, 2.58, 8.663], [4.085, 0.992, 6.802], [1.521, 4.97, 4.631], [8.474, 7.072, 5.743], [0.497, 11.085, 10.644], [7.045, 3.596, 8.856], [0.985, 9.171, 3.798], [5.522, 1.587, 4.517], [7.057, 5.649, 4.14], [5.221, 3.583, 10.707], [10.475, 2.124, 4.823], [11.144, 0.902, 8.197], [0.571, 7.016, 9.933], [3.17, 6.83, 0.385], [11.182, 6.713, 6.039], [9.692, 7.367, 8.132], [0.568, 9.497, 8.49], [7.212, 9.303, 2.538], [1.172, 2.716, 3.047], [8.989, 0.032, 0.794], [7.177, 1.03, 2.133], [6.164, 3.727, 2.475], [4.797, 8.077, 2.094], [0.286, 6.986, 2.592], [7.992, 4.604, 6.417], [4.982, 10.44, 3.183], [10.065, 4.753, 4.68], [6.525, 10.154, 11.128], [4.761, 0.595, 9.486], [2.38, 0.077, 8.611], [9.866, 5.03, 11.185]], "Si": [[8.542, 5.577, 0.65], [6.823, 3.557, 10.453], [0.179, 5.13, 5.54], [0.637, 8.523, 2.277], [7.457, 4.331, 3.241], [0.79, 11.032, 9.04], [3.669, 1.076, 8.402], [1.214, 10.792, 3.933], [10.964, 1.93, 3.283], [4.412, 7.723, 9.018], [9.833, 7.579, 6.514], [7.319, 5.911, 5.745], [5.714, 8.989, 3.146], [3.901, 0.038, 2.298], [4.662, 2.134, 5.728]], "Sr": [[2.761, 6.799, 3.389], [0.346, 4.748, 1.653], [9.866, 0.175, 6.327], [7.558, 8.122, 9.971], [1.685, 8.809, 6.431], [1.436, 2.122, 6.677], [4.612, 4.666, 8.366], [10.848, 4.86, 9.083], [8.966, 7.592, 3.135], [3.081, 2.698, 0.039], [5.076, 5.556, 1.072]]}}, "structure_relaxed_by_dft": {"cubic_cell_side_angstrom": 11.195, "positions_angstrom": {"Al": [[10.323, 10.251, 0.208], [2.115, 6.311, 10.314], [2.481, 3.681, 3.787], [10.801, 8.238, 9.281], [5.897, 2.005, 2.883], [7.408, 10.601, 1.362], [3.546, 8.531, 0.763], [7.25, 3.188, 7.204], [4.939, 10.479, 10.581], [9.191, 3.312, 5.353], [8.596, 1.714, 1.244], [4.954, 7.76, 6.034]], "O": [[7.229, 5.058, 11.037], [1.73, 4.614, 10.573], [5.876, 8.377, 4.635], [8.307, 7.145, 0.831], [3.328, 2.897, 5.132], [5.552, 6.751, 9.59], [3.363, 7.522, 5.463], [2.0, 8.799, 1.5], [10.107, 9.057, 6.045], [5.934, 6.32, 6.471], [4.153, 8.905, 10.202], [9.678, 9.182, 10.191], [5.577, 3.129, 6.644], [0.268, 4.202, 6.841], [7.991, 3.111, 4.08], [7.807, 2.537, 11.156], [3.876, 10.471, 0.842], [4.79, 8.509, 7.658], [2.496, 0.051, 3.059], [10.54, 9.242, 1.636], [1.239, 11.126, 5.463], [9.971, 2.419, 2.073], [8.523, 4.984, 2.195], [3.069, 6.769, 8.84], [4.404, 1.54, 1.999], [11.142, 0.32, 3.15], [8.557, 2.214, 6.654], [3.159, 4.519, 2.431], [3.165, 2.573, 8.674], [4.091, 0.993, 6.798], [1.535, 4.977, 4.607], [8.466, 7.08, 5.755], [0.501, 11.074, 10.64], [7.021, 3.608, 8.853], [0.969, 9.166, 3.767], [5.537, 1.58, 4.523], [7.047, 5.662, 4.133], [5.205, 3.602, 10.713], [10.468, 2.129, 4.821], [11.158, 0.849, 8.168], [0.558, 7.002, 9.984], [3.169, 6.832, 0.406], [11.185, 6.722, 6.007], [9.725, 7.333, 8.131], [0.622, 9.445, 8.515], [7.212, 9.311, 2.558], [1.172, 2.714, 3.051], [8.986, 0.041, 0.786], [7.171, 1.02, 2.135], [6.158, 3.731, 2.473], [4.799, 8.081, 2.102], [0.287, 6.977, 2.571], [7.98, 4.613, 6.405], [4.953, 10.426, 3.219], [10.067, 4.755, 4.68], [6.532, 10.12, 11.131], [4.8, 0.581, 9.465], [2.405, 0.06, 8.621], [9.865, 5.017, 11.176]], "Si": [[8.545, 5.575, 0.646], [6.807, 3.567, 10.45], [0.197, 5.136, 5.526], [0.628, 8.518, 2.247], [7.452, 4.337, 3.24], [0.814, 10.996, 9.037], [3.683, 1.069, 8.406], [1.196, 10.789, 3.907], [10.952, 1.937, 3.278], [4.397, 7.719, 9.026], [9.839, 7.573, 6.514], [7.304, 5.924, 5.742], [5.712, 8.988, 3.163], [3.9, 0.037, 2.305], [4.664, 2.136, 5.725]], "Sr": [[2.763, 6.796, 3.372], [0.349, 4.74, 1.644], [9.798, 0.177, 6.319], [7.558, 8.094, 9.964], [1.665, 8.827, 6.399], [1.43, 2.096, 6.668], [4.587, 4.656, 8.38], [10.874, 4.843, 9.087], [8.98, 7.587, 3.133], [3.078, 2.718, 0.085], [5.082, 5.572, 1.071]]}}, "run_times": ["melt and quench on the learned potential PET-MAD-S 1.6 (with VASP's single points, to correct its pressure), 6 runs (95 to 102 atoms): 6,938 to 9,009 s each on 4 vCPUs (AMD EPYC).", "r²SCAN+rVV10 relaxation in VASP, 6 runs (95 to 102 atoms): 384 to 1,724 s each on 16 vCPUs (AMD EPYC, Intel Xeon).", "r²SCAN response to a field in VASP, 4 runs (95 to 102 atoms): 631 to 1,590 s each on 16 vCPUs (AMD EPYC, Intel Xeon).", "r²SCAN response to a field in VASP (again, by damped steps, as the Born charges had missed their sum rule) (97 atoms): 2,276 s on 16 vCPUs (AMD EPYC).", "r²SCAN+rVV10 force constants in VASP, 4 runs (95 to 102 atoms): 432 to 1,321 s each on 16 vCPUs (AMD EPYC, Intel Xeon).", "r²SCAN+rVV10 elastic constants in VASP, 6 runs (95 to 102 atoms): 811 to 1,692 s each on 16 vCPUs (AMD EPYC, Intel Xeon).", "HSE06 levels in VASP, 4 runs (95 to 102 atoms): 165 to 212 s each on 16 vCPUs (AMD EPYC, Intel Xeon).", "r²SCAN optical spectrum in VASP, 4 runs (95 to 102 atoms): 451 to 881 s each on 16 vCPUs (AMD EPYC, Intel Xeon)."]}